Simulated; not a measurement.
{"formula": "Tl3YBi2Se6", "space_group": "C2/m", "property": "orbital make-up of the electronic states", "method": {"name": "r²SCAN+rVV10, with Löwdin's projections of the states", "program": "our DFT code", "known_error": "In our tests on 61 crystals, our DFT code and VASP agreed within 0.05 eV on a centre and 1 point on a share nine times in ten, but another choice of orbitals often changes a share by 10 to 60% of itself, and typically moves a centre by 0.1 eV, or by 0.3 for an early metal's d and 0.7 for a metal's p."}, "notes": ["Our DFT code projects the states on free atoms' orbitals, made orthogonal by Löwdin's method, and our own script averages over energy, so counts and shares are approximate.", "A shell's centre is the mean energy of the middle 80% of its filled states, over all its element's atoms, and its marks are the means around their 10% and 90% points. Its count includes its share of the bonds, so a formally empty shell has one too.", "Energies are from the valence-band top, and states are counted down to −17 eV. A shell may have gaps between its marks, so its centre is a mean and needn't be a level. Weight in a distant band can pull a mark far out, and the centre too.", "The shares of the highest filled and the lowest empty state are means over any states that are degenerate with them. Those within 0.3 eV can differ, since a flatter band nearby can outweigh that state.", "The rest of the states lies in shells that aren't named, such as most elements' outer s, or in no orbital, as between the atoms. Most metals' empty p shells aren't projected on, so their neighbours' counts and shares take in part of that weight.", "The d shell of Y is wide enough to take in part of the neighbours' states, so its weight in the filled states can be too high.", "These states are calculated without spin–orbit coupling, which would split Bi 6p, Se 4p and Tl 6p, and could mix or swap the make-up of the band edges.", "The remaining notes are on the crystal's structure and ground state.", "The ground state's two gaps alone don't show whether spin–orbit coupling has inverted the bands.", "Without spin–orbit coupling, the gap in r²SCAN+rVV10 of a compound of Pb, Bi or Po can be far wider than the real one, as it is in PbTe and Bi₂Te₃.", "With spin–orbit coupling a gap in r²SCAN+rVV10 is usually too narrow, unless the bands are inverted, so it needn't be nearer the real one than the gap without."], "values": {"filled_shells": {"Tl 6s": {"electrons_per_atom": 1.9, "centre_eV": -4.68, "lower_mark_eV": -5.9, "upper_mark_eV": -0.9}, "Tl 6p": {"electrons_per_atom": 1.0, "centre_eV": null, "lower_mark_eV": null, "upper_mark_eV": -1.4}, "Y 4d": {"electrons_per_atom": 1.7, "centre_eV": null, "lower_mark_eV": null, "upper_mark_eV": -0.9}, "Bi 6s": {"electrons_per_atom": 2.0, "centre_eV": -10.42, "lower_mark_eV": -13.7, "upper_mark_eV": -3.7}, "Bi 6p": {"electrons_per_atom": 2.3, "centre_eV": null, "lower_mark_eV": null, "upper_mark_eV": -2.2}, "Se 4p": {"electrons_per_atom": 4.6, "centre_eV": -2.36, "lower_mark_eV": -4.8, "upper_mark_eV": -0.9}}, "shares_within_0.3_eV_of_the_valence_band_top_percent": {"Se 4p": 66, "Tl 6s": 21, "Bi 6p": 4, "Y 4d": 3, "Tl 6p": 1, "Bi 6s": 1, "the rest": 3}, "shares_within_0.3_eV_of_the_conduction_band_bottom_percent": {"Tl 6p": 47, "Bi 6p": 25, "Se 4p": 10, "Tl 6s": 1, "Y 4d": 1, "the rest": 16}, "shares_of_the_highest_filled_state_percent": {"Se 4p": 67, "Tl 6s": 18, "Bi 6p": 10, "Tl 6p": 1, "the rest": 4}, "shares_of_the_lowest_empty_state_percent": {"Tl 6p": 49, "Bi 6p": 26, "Se 4p": 7, "the rest": 18}}, "structure": {"cell": {"a": 7.307, "b": 12.654, "c": 7.97, "beta": 107.79}, "sites": [["Tl", "2a", 0, 0, 0], ["Tl", "4g", 0, 0.3326, 0], ["Y", "2d", 0, 0.5, 0.5], ["Bi", "4h", 0, 0.1665, 0.5], ["Se", "4i", 0.2448, 0, 0.7134], ["Se", "8j", 0.2343, 0.3368, 0.7135]], "relaxed_in": "r²SCAN+rVV10", "starting_structure": "a calculated one from the Alexandria database"}, "ground_state": {"method": "r²SCAN+rVV10", "program": "our DFT code", "energy_above_hull_meV_per_atom": 2, "magnetic_order": "none"}, "notes_on_the_results": {"notes": ["Part of Tl 6p lies far down, among the s bands, which pull its lower mark down to −13.0 eV, and can pull its centre too, which comes out at −4.62 eV, so neither is given as a value.", "Part of Y 4d lies far down, among the s bands, which pull its lower mark down to −11.9 eV, and can pull its centre too, which comes out at −3.33 eV, so neither is given as a value.", "Part of Bi 6p lies far down, among the s bands, which pull its lower mark down to −10.7 eV, and can pull its centre too, which comes out at −4.06 eV, so neither is given as a value."]}, "run_times": {"this_property": ["Our DFT code, r²SCAN+rVV10 single point with density of states (12 atoms, 4×4×4 k-mesh, 648-point k-mesh for the density of states): 65 s on 16 vCPUs (Intel Xeon)."]}}